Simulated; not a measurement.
{"formula": "Ba5In2Sn5", "space_group": "C2/m", "property": "Mössbauer parameters", "of": {"nucleus": "119Sn"}, "method": {"name": "r²SCAN", "program": "dft", "known_error": "In our tests its isomer shifts missed 27 measured ones by 0.12 mm/s on average, and its splittings were typically a quarter off, and too large for tin(II)."}, "notes": ["The parameters are for atoms at rest. Velocities are for the γ ray of 23.87 keV. The splitting has the sign of eQVzz, for the excited level's tabulated quadrupole moment Q of −132 mb (Stone, IAEA, INDC(NDS)-0833, 2021). A site's number counts its element's sites in the structure's order.", "The isomer shift is against CaSnO₃ or SnO₂, from the density at the nucleus by a straight line that is fitted to the measured shifts of 27 sites. How well it ranks similar crystals hasn't been tested.", "Spin–orbit coupling is left out, which can move the gradients at and beside In and Sn. In our tests it moved some heavy elements' by next to nothing, and Bi's in Bi₂Se₃ by over half.", "Where the asymmetry is near 1, the signs and Vzz's axis say little."], "values": {"sites": {"Sn1": {"isomer_shift_mm_per_s": 2.53, "quadrupole_splitting_mm_per_s": 3.25, "Vzz_1e21_V_per_m2": -38.9, "asymmetry": 0.21, "Vzz_axis": "along b"}, "Sn2": {"isomer_shift_mm_per_s": 2.18, "quadrupole_splitting_mm_per_s": 0.69, "Vzz_1e21_V_per_m2": -7.41, "asymmetry": 0.87, "Vzz_axis": "along c"}, "Sn3": {"isomer_shift_mm_per_s": 2.07, "quadrupole_splitting_mm_per_s": 1.48, "Vzz_1e21_V_per_m2": -16.8, "asymmetry": 0.61, "Vzz_axis": "along b"}}, "mean_isomer_shift_mm_per_s": 2.21}, "structure": {"cell": {"a": 17.692, "b": 5.287, "c": 12.392, "beta": 130.73}, "sites": [["Ba", "2a", 0, 0, 0], ["Ba", "4i", 0.0832, 0, 0.4094], ["Ba", "4i", 0.1987, 0, 0.8178], ["In", "4i", 0.3454, 0, 0.6823], ["Sn", "2d", 0, 0.5, 0.5], ["Sn", "4i", 0.261, 0, 0.3546], ["Sn", "4i", 0.4383, 0, 0.1571]], "relaxed_in": "r²SCAN", "starting_structure": "a calculated one from the Alexandria database"}, "ground_state": {"method": "r²SCAN", "program": "dft", "energy_above_hull_meV_per_atom": 114, "magnetic_order": "none"}, "notes_on_the_results": {"notes": ["By Löwdin's projections, Sn1's valence shell holds 1.52 s and 2.55 p electrons, of which the p orbital along the axis of Vzz holds 1.17 electrons, and the two across it 0.69 each on average; Sn2's valence shell holds 1.40 s and 2.78 p electrons, of which the p orbital along the axis of Vzz holds 1.01 electrons, and the two across it 0.89 each on average; Sn3's valence shell holds 1.41 s and 3.02 p electrons, of which the p orbital along the axis of Vzz holds 1.15 electrons, and the two across it 0.93 each on average. These counts move charge from anions to cations, so they compare only between sites with like neighbours, and to about 0.03 electron. In our tests such counts followed large changes of a gradient, but not always those of about 10%. In a few test crystals an s electron was worth about +3.6 mm/s of shift, and a p electron −0.4."]}, "run_times": {"this_property": ["r²SCAN single point with electric field gradients, 2 runs (12 atoms): 18 s (225 k-points) and 41 s (480 k-points) on 16 vCPUs (Intel Xeon).", "r²SCAN single point (12 atoms, 225 k-points): 11 s on 16 vCPUs (AMD EPYC).", "Together these used 19 vCPU-minutes."]}}